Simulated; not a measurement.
{"material": "amorphous Sb₉As₇Se₈₄", "family": "infrared chalcogenide glasses", "design": {"base": "Se", "second": "Sb", "second_percent": 9, "third": "As", "third_percent": 7, "fourth": null, "fourth_percent": 0}, "nominal_atomic_percent": {"As": 7.0, "Sb": 9.0, "Se": 84.0}, "method": "A learned potential (a NEP) made 4 melts of about 100 atoms at 1400 K. The DFT code then cooled them on r²SCAN+rVV10's own forces, from 1200 to 300 K at 14 K/ps under 0.3 GPa, at Γ, with large-core PAW datasets, a cutoff of 300 eV, a smearing of 0.15 eV, steps of 10 fs and a loose convergence of the electrons. It then relaxed the atoms and the volume at 0 K, with its usual datasets. The load was chosen to bring six trial glasses near their measured densities when a learned potential cooled them. So fast a quench leaves more disorder than a real glass has, and the composition may really crystallise or unmix. The DFT code calculated the cells in r²SCAN+rVV10 at Γ, without spin. A cell counts as relaxed if no force is over 0.15 eV/Å. A learned potential proposes how the ions follow a strain or a field, and directions in which it slides are pinned. That can leave one cell's modulus a fifth too high. The moduli are Voigt's averages, an upper bound. Neighbours are counted within 0.4 Å of the sum of their covalent radii but not across four-membered rings, and their means are over the atoms. The mean bond length averages each kind of bond's median. The formation energy is from the elements' crystals, in the same build and at the same cutoff but on their own k-meshes, with no correction. The electrons' responses are plain r²SCAN's. ε∞ and the Born charges are by perturbation theory, on a shifted 2×2×2 mesh. The spectrum is the DFT code's, of independent electrons on a 2×2×2 mesh, with the empty bands raised by HSE06's shift. Tauc's line is fitted where α is 100,000 to 400,000 per cm. The index is at 1550 nm, from that spectrum alone. The index leaves out the defects' absorption, below the Tauc gap or under 0.25 eV in r²SCAN. From that cut up to the foot of the range of Tauc's fit, or to 0.2 eV above the cut if that is higher, ε₂ is capped by a curve of Tauc's form, (1 − cut/E)², which is scaled to meet the spectrum there, so that ε₂ falls to zero with no step. That shape is a choice. The index's standard error holds the cut and the cap still. A nearly gapless cell's index can be a fifth from the others'. In plain r²SCAN the mean gap of the cells is 1.26 eV at Γ, but 1.13 eV on the spectrum's mesh, so a gap at Γ can overstate a cell's band gap.", "check_against_measurements": "None of these values has been checked against measurements.", "density_g_per_cm3": {"mean": 4.413, "standard_error": 0.03, "cells": 4}, "youngs_modulus_gpa": null, "refractive_index": {"mean": 2.729, "standard_error": 0.024, "cells": 4}, "static_dielectric_constant": {"mean": 10.547, "standard_error": 0.433, "cells": 4}, "tauc_gap_ev": {"mean": 1.554, "standard_error": 0.032, "cells": 4}, "mean_coordination": {"mean": 2.17, "standard_error": 0.006, "cells": 4}, "mean_bond_length_angstrom": {"mean": 2.438, "standard_error": 0.001, "cells": 4}, "formation_energy_ev_per_atom": {"mean": 0.008, "standard_error": 0.001, "cells": 4}, "reuss_lower_bound_on_youngs_modulus_gpa": null, "neighbours": {"As": {"Se": {"number": 3.0, "median_distance_angstrom": 2.421}}, "Sb": {"Se": {"number": 3.056, "median_distance_angstrom": 2.622}}, "Se": {"As": {"number": 0.25, "median_distance_angstrom": 2.421}, "Sb": {"number": 0.327, "median_distance_angstrom": 2.622}, "Se": {"number": 1.429, "median_distance_angstrom": 2.359}}}, "spectrum": {"note": "Near and below the gap it includes the defect states that so fast a quench leaves. There one cell's transition can dominate, and so coarse a mesh can exaggerate it.", "photon_energy_ev": [0.6, 1.1, 1.6, 2.1, 2.6, 3.1, 3.6, 4.1, 4.6], "epsilon_2": [0.0, 0.0, 0.039, 2.024, 5.243, 7.698, 9.034, 9.306, 8.735]}, "each_cells_hse06_gap_between_levels_at_gamma_ev": [1.785, 1.829, 1.629, 1.807], "hse06_shift_of_the_spectrum_ev": 0.539, "each_cells_refractive_index": [2.685, 2.708, 2.795, 2.726], "notes_on_the_results": {"why_null": "Values of youngs_modulus_gpa and reuss_lower_bound_on_youngs_modulus_gpa that aren't known to be sound are left out.", "remarks": ["HSE06's highest filled and lowest empty levels at Γ may be a defect's.", "HSE06's shift is how much further apart it puts the six levels on each side of the gap, on average, than r²SCAN does.", "Tauc's line is fitted to the cells' mean r²SCAN spectrum of independent electrons, raised by HSE06's shift, where α is 100,000 to 400,000 cm⁻¹.", "The cells that have a spectrum have a mean density of 4.413 g/cm³.", "The index depends on the place and the shape of its cut. With a linear ramp from 0.2 eV below the cut to 0.2 eV above it, in place of the cap, it would be 2.729."]}, "run_times": ["melt and quench on a learned NEP in LAMMPS, and an anneal on PET-MAD-S 1.6, of which only 4 hot melts are used here, 6 runs (100 atoms): 1,115 to 1,170 s each on 4 vCPUs (AMD EPYC).", "r²SCAN+rVV10 dynamics in the DFT code, for one of a quench's four stages, 16 runs (100 atoms): 180 to 342 s each on one H100.", "r²SCAN+rVV10 relaxation, 4 runs (100 atoms): 240 to 518 s each on 8 vCPUs (AMD EPYC, Intel Xeon).", "r²SCAN optical spectrum and HSE06 levels in the DFT code, 4 runs (100 atoms): 121 to 547 s each on 16 vCPUs (AMD EPYC, Intel Xeon).", "r²SCAN+rVV10 elastic constants in the DFT code, with the ions' moves proposed by the learned potential PET-MAD-S 1.6, 4 runs (100 atoms): 200 to 299 s each on 16 vCPUs (AMD EPYC).", "r²SCAN response to a field in the DFT code, 4 runs (100 atoms): 21 to 24 s each on one H100.", "r²SCAN+rVV10 force constants in the DFT code, along moves proposed by the learned potential PET-MAD-S 1.6, 4 runs (100 atoms): 156 to 512 s each on 16 vCPUs (AMD EPYC, Intel Xeon)."]}